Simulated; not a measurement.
{"formula": "HfSnO4", "space_group": "Cmmm", "property": "band gap under pressure", "method": {"name": "r²SCAN, from cells of slightly less and more volume with the shape and atoms relaxed, at 0 K", "program": "dft", "known_error": "In our tests of r²SCAN on nine mostly stiff crystals without moments, the gap's dE/d ln V was on average 1.0 eV from the measured one and its dE/dP 7 meV per GPa, though a soft crystal's error per GPa can be many times that."}, "notes": ["The slopes leave out spin–orbit coupling, which can change them.", "The remaining notes are on the crystal's structure and ground state.", "The gap in r²SCAN is typically 20 to 30% too narrow, by our tests."], "values": {"gap_slope_with_pressure_meV_per_GPa": 37.0, "gap_slope_with_log_volume_eV": -7.89, "least_direct_gap_slope_with_log_volume_eV": -7.89, "hydrostatic_bulk_modulus_GPa": 214}, "structure": {"cell": {"a": 6.779, "b": 6.831, "c": 3.201}, "sites": [["Hf", "2a", 0, 0, 0], ["Sn", "2c", 0.5, 0, 0.5], ["O", "4h", 0.1957, 0, 0.5], ["O", "4i", 0, 0.3062, 0]], "relaxed_in": "r²SCAN", "starting_structure": "a calculated one, made by putting other elements into a structure from the Materials Project or the Crystallography Open Database and relaxing it with the learned potential PET-OMat"}, "ground_state": {"method": "r²SCAN", "program": "dft", "energy_above_hull_meV_per_atom": 26, "band_gap_eV": 3.05, "band_gap_with_spin_orbit_eV": 3.06, "magnetic_order": "none"}, "notes_on_the_results": {"notes": ["With 2% less and more volume (steps of 0.02 in ln V), and the shape and atoms relaxed, the pressure changes by +4.48 and −4.06 GPa, which is a bulk modulus of 214 GPa. Each 1% of volume changes a by 0.40%, b by 0.39% and c by 0.21%.", "The r²SCAN gap changes by +158 meV when squeezed and by −158 meV when stretched, so dE/d ln V is −7.89 eV and dE/dP is 37.0 meV per GPa.", "The gap stays direct, so the least direct gap has nearly the same slope."]}, "run_times": {"this_property": ["r²SCAN relaxation in a fixed cell, 6 runs (6 atoms, 512 k-points): from 7 s (1 step) to 11 s (3 steps) on 4 vCPUs (AMD EPYC), summing to 57 s.", "r²SCAN single point with band energies, 3 runs (6 atoms, 128 k-points): from 5 s (bands at 59 k-points) to 8 s (bands at 68 k-points) on 4 vCPUs (AMD EPYC), summing to 21 s.", "Together these used 5.2 vCPU-minutes."]}}